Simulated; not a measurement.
{"formula": "CsK2TlCl4", "space_group": "P2/m", "property": "refractive index and optical absorption", "method": {"name": "r²SCAN+rVV10 by independent particles, moved to HSE06's gap, without excitons, local fields, phonons or spin–orbit coupling", "program": "dft", "known_error": "In our tests on 54 crystals with direct gaps over 1.2 eV, it missed the refractive index measured below the gap by 3% on average, while Abbe numbers were about a quarter too high, and absorption near the edge was often only half the measured."}, "notes": ["If p, d or f levels of Tl form a band edge, spin–orbit coupling mixes them, which can shrink the spread between polarisations.", "The onsets share the error of HSE06's gap. In our tests on ten halides of Tl or Pb, HSE06 without spin–orbit coupling missed the measured gap by 0.3 eV on average, either way.", "In our tests on five halides of Tl or Pb, HSE06's gap with the coupling was 0.4 to 1.0 eV narrower than the measured one.", "Coordinates of k are in the reciprocal axes of the conventional cell.", "The remaining notes are on the crystal's structure and ground state.", "Without spin–orbit coupling, the gap in r²SCAN+rVV10 of a halide of Tl or Pb is typically about 10% too narrow.", "With spin–orbit coupling a gap in r²SCAN+rVV10 is usually too narrow, so it needn't be nearer the real one than the gap without."], "caution": "Some of these results are doubtful; see the notes after them.", "structure": {"cell": {"a": 7.825, "b": 4.514, "c": 7.988, "beta": 108.98}, "sites": [["Cs", "1a", 0, 0, 0], ["K", "1f", 0, 0.5, 0.5], ["K", "1g", 0.5, 0, 0.5], ["Tl", "1e", 0.5, 0.5, 0], ["Cl", "2m", 0.2548, 0, 0.7343], ["Cl", "2n", 0.2686, 0.5, 0.2736]], "relaxed_in": "r²SCAN+rVV10", "starting_structure": "a calculated one from the Alexandria database"}, "values": {"refractive_index_at_long_wavelengths": 1.69, "electronic_permittivity": 2.86, "refractive_index_at_589_nm": 1.72, "refractive_index_at_589_nm_by_polarisation": {"nearly perpendicular to the bc plane": 1.72, "along b": 1.72, "at 9° from c": 1.73}, "birefringence_at_long_wavelengths": 0.013, "birefringence_at_589_nm": 0.015, "abbe_number": 32, "onset_of_direct_absorption_at_1_per_μm_eV": 5.18, "onset_above_band_gap_eV": 0.14, "onset_of_direct_absorption_at_10_per_μm_eV": 5.45, "direct_absorption_at_589_nm_per_μm": 0, "efficiency_of_an_ideal_solar_cell_0.5_μm_thick_by_direct_absorption_percent": 0.0}, "ground_state": {"method": "r²SCAN+rVV10", "program": "dft", "energy_above_hull_meV_per_atom": 32, "magnetic_order": "none"}, "notes_on_the_results": {"notes": ["Every transition is moved up by 0.66 eV, which makes the least direct gap 5.14 eV, as in HSE06. The band gap in HSE06 is 5.04 eV, and without phonons nothing is absorbed between the two.", "The transition across r²SCAN+rVV10's least direct gap, at the zone-boundary point k = (0.5, 0, 0), is allowed: its Kane energy 2|p|²/m is 1.15 eV, as a mean over polarisations.", "Some polarisation reaches 1 per μm at 5.14 eV, and at 5.38 eV all of them do, a spread of 0.24 eV. The first polarisation lies perpendicular to the bc plane and the last along b, 90° apart.", "Up to 12 eV, the mean ε₂, smoothed by 0.1 eV, has peaks of 3.7 at 6.5 eV, 3.0 at 9.5 eV and 3.0 at 10.8 eV.", "Spin–orbit coupling, which is left out, narrows the least direct gap by 0.25 eV, and may move the onsets by as much."]}, "run_times": {"this_property": ["HSE06 single point with band energies (8 atoms, 16 k-points, bands at 4 k-points): 6 s on 16 vCPUs (AMD EPYC).", "r²SCAN+rVV10 single point with independent-particle optics (8 atoms, 54 k-points, 81 bands, k·p interpolation between the k-points): 25 s on 4 vCPUs (AMD EPYC).", "r²SCAN+rVV10 single point with independent-particle optics (8 atoms, 54 k-points, 1 k-point for the optics, 23 empty bands): 15 s on 4 vCPUs (AMD EPYC).", "Together these used 4.3 vCPU-minutes."]}}